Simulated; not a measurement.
{"formula": "AgPbSbS3", "space_group": "P2_1/c", "property": "Mössbauer parameters", "of": {"nucleus": "121Sb"}, "method": {"name": "r²SCAN", "program": "dft", "known_error": "In our tests its isomer shifts missed 16 measured ones by 0.5 mm/s on average, and its quadrupole couplings missed 83 measured ones of various elements, three of them Sb's, by 10% in the median."}, "notes": ["The parameters are for atoms at rest. Velocities are for the γ ray of 37.13 keV. The coupling is eQVzz, for the ground level's tabulated quadrupole moment Q of −543 mb (Stone, IAEA, INDC(NDS)-0833, 2021).", "The isomer shift is against InSb, from the density at the nucleus by a straight line that is fitted to the measured shifts of 16 sites. In our tests that line put InSb itself at +0.47 mm/s, and not at zero. How well it ranks similar crystals hasn't been tested.", "Spin–orbit coupling is left out, which can move the gradients at and beside Pb and Sb. In our tests it moved some heavy elements' by next to nothing, and Bi's in Bi₂Se₃ by over half.", "The remaining notes are on the crystal's structure and ground state.", "r²SCAN puts Cu's and Ag's filled d levels too high, so such a compound's gap is typically 0.6 to 1.1 eV too narrow, and can close.", "With spin–orbit coupling a gap in r²SCAN is usually too narrow, so it needn't be nearer the real one than the gap without."], "caution": "The crystal's structure or ground state is in some doubt; see the notes after the results.", "values": {"sites": {"Sb": {"isomer_shift_mm_per_s": -3.61, "quadrupole_coupling_mm_per_s": 11.25, "Vzz_1e21_V_per_m2": -25.7, "asymmetry": 0.31, "Vzz_axis": "at 52° to its shortest bond (to S)"}}}, "structure": {"cell": {"a": 6.054, "b": 12.872, "c": 7.619, "beta": 91.17}, "sites": [["Ag", "4e", 0.2177, 0.2375, 0.3808], ["Pb", "4e", 0.2614, 0.5845, 0.353], ["Sb", "4e", 0.2655, 0.5899, 0.8622], ["S", "4e", 0.1304, 0.1272, 0.6427], ["S", "4e", 0.266, 0.057, 0.1496], ["S", "4e", 0.3543, 0.7203, 0.6381]], "relaxed_in": "r²SCAN", "starting_structure": "a measured one from the Crystallography Open Database"}, "ground_state": {"method": "r²SCAN", "program": "dft", "energy_above_hull_meV_per_atom": 6, "magnetic_order": "none"}, "notes_on_the_results": {"notes": ["By Löwdin's projections, Sb's valence shell holds 1.76 s and 2.52 p electrons, of which the p orbital along the axis of Vzz holds 1.02 electrons, and the two across it 0.75 each on average. These counts move charge from anions to cations, so they compare only between sites with like neighbours, and to about 0.03 electron. In our tests such counts followed large changes of a gradient, but not always those of about 10%. In a few test crystals an s electron was worth about −19 mm/s of shift, and a p electron +1.", "The remaining notes are on the crystal's structure and ground state.", "Learned potentials relaxed some other structures of this formula and put them higher, and DFT didn't calculate them, so one may still be lower.", "The ground state's band edges weren't searched for again with spin–orbit coupling, so its gap with that may be too wide."]}, "run_times": {"this_property": ["r²SCAN single point with electric field gradients (24 atoms, 72 k-points): 18 s on 16 vCPUs (AMD EPYC).", "r²SCAN single point (24 atoms, 72 k-points): 28 s on 16 vCPUs (AMD EPYC).", "Together these used 12 vCPU-minutes."]}}